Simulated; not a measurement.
{"formula": "C24H24Cl2CuN8O10", "space_group": "P-1", "property": "magnetic ordering temperature, exchange couplings and magnons", "method": {"name": "r²SCAN+rVV10 fit to collinear orders' energies, with a classical Monte Carlo", "program": "The DFT code and UppASD 6.0.2", "known_error": "Our tests had too few crystals with such spins to give its error."}, "notes": ["These values belong to the calculated collinear order, which may well not be the real one, and another order would have others.", "The couplings are from the energies of collinear orders, with the relaxed crystal held. 14 runs were made, in cells of up to 138 atoms. The k-meshes have 8 to 12 points.", "This fit gave KCuF₃ five times its measured temperature, so with spins on Cu its temperatures may be far too high.", "The remaining notes are on the crystal's structure and ground state.", "Without a U, the gap in r²SCAN+rVV10 of a compound with moments on an open d shell can be several times too narrow.", "r²SCAN+rVV10 can choose the wrong magnetic order, or give one to a crystal that really has none."], "caution": "The crystal's structure or ground state is in some doubt; see the notes after the results.", "values": {"curie_temperature_K": null}, "structure": {"cell": {"a": 7.536, "b": 7.578, "c": 12.305, "alpha": 88.35, "beta": 83.86, "gamma": 75.53}, "sites": [["Cu", "1a", 0, 0, 0], ["C", "2i", 0.0131, 0.4073, 0.7748], ["C", "2i", 0.0179, 0.4231, 0.2782], ["C", "2i", 0.0741, 0.5871, 0.6207], ["C", "2i", 0.136, 0.1162, 0.798], ["C", "2i", 0.1958, 0.4298, 0.5717], ["C", "2i", 0.2261, 0.2656, 0.6231], ["C", "2i", 0.2338, 0.9261, 0.7967], ["C", "2i", 0.2645, 0.6612, 0.9002], ["C", "2i", 0.3527, 0.1959, 0.0391], ["C", "2i", 0.3648, 0.8368, 0.715], ["C", "2i", 0.3975, 0.5639, 0.8226], ["C", "2i", 0.4477, 0.6536, 0.729], ["O", "2i", 0.1036, 1.0041, 0.3361], ["O", "2i", 0.2385, 0.0815, 0.0826], ["O", "2i", 0.253, 0.6993, 0.3755], ["O", "2i", 0.3568, 0.942, 0.4423], ["O", "2i", 0.4049, 0.8749, 0.253], ["N", "2i", 0.0188, 0.1822, 0.884], ["N", "2i", 0.0578, 0.6397, 0.1281], ["N", "2i", 0.1365, 0.2556, 0.7252], ["N", "2i", 0.1855, 0.8381, 0.8883], ["H", "2i", 0.0547, 0.7161, 0.5778], ["H", "2i", 0.1094, 0.305, 0.2374], ["H", "2i", 0.2188, 0.5987, 0.9749], ["H", "2i", 0.2663, 0.4393, 0.4914], ["H", "2i", 0.308, 0.3314, 0.0762], ["H", "2i", 0.2928, 0.0117, 0.1439], ["H", "2i", 0.3163, 0.1433, 0.5878], ["H", "2i", 0.3425, 0.2099, 0.9512], ["H", "2i", 0.4038, 0.9068, 0.6423], ["H", "2i", 0.4967, 0.1366, 0.0512], ["H", "2i", 0.4604, 0.4207, 0.8346], ["H", "2i", 0.4495, 0.4203, 0.3326], ["Cl", "2i", 0.2781, 0.88, 0.3529]], "relaxed_in": "r²SCAN+rVV10", "starting_structure": "a measured one from the Crystallography Open Database"}, "ground_state": {"method": "r²SCAN+rVV10", "program": "dft", "energy_above_hull_meV_per_atom": 493, "magnetic_order": "ferromagnetic", "kind_of_order_is_decided_in_this_method": false}, "notes_on_the_results": {"notes": ["They are fitted to E = −Σ J e·e over pairs of unit vectors, so a positive J favours parallel spins. There are 4 couplings, out to 12.3 Å, which take in those of longer bonds. Of the couplings, 2 are too small to tell from none, and taken as none. The fit misses the energies by 0.00 meV per spin, where those energies span 0.01 meV per spin. The spins are Cu 1.0 μB, by the orders' net moments.", "No coupling reaches 0.01 meV, so its spins are as good as free, and there are no values.", "The remaining notes are on the crystal's structure and ground state.", "The magnetic order is undecided, since the lowest states are too close to rank with confidence. The spins lie 7.5 Å or more apart and hardly couple, so they would be paramagnetic at all but the lowest temperatures."]}, "run_times": {"this_property": ["r²SCAN+rVV10 single point, 14 runs (138 atoms, spin-polarised): from 21 s (9 k-points) to 65 s (12 k-points) on 16 vCPUs, summing to 7.1 min."]}}